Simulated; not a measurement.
{"formula": "S", "space_group": "R-3", "property": "sound speeds, the Debye temperature, and rough estimates of the thermal conductivity", "method": {"name": "Christoffel's equation for sound, starting from the crystal as relaxed in MS2", "program": "VASP 6.6.1", "run_in": "MS2", "by_quantity": ["Debye temperature, longitudinal speed of sound, transverse speed of sound: MS2, from the elastic constants"], "in_general": "The elastic constants, from strained cells in the ground state's own method, give the speeds and the Debye temperature. Cahill's model gives the conductivity of a glass, and Slack's formula a rough one for the crystal, with no scattering calculated and the anharmonicity guessed from Poisson's ratio. In our test on 51 measured crystals, with r²SCAN's elastic constants, Slack's was typically off by a factor of 2.6, either way. The ground state's own program gives the stresses. Our own scripts fit the elastic constants to them, and apply the published formulas."}, "caution": "Some of these results are doubtful; see the notes after them.", "structure": {"cell": {"a": 10.966, "c": 4.787}, "sites": [["S", "18f", 0.0435, 0.1871, 0.0936]], "relaxed_in": "MS2", "starting_structure": "a measured one from the Crystallography Open Database"}, "values": {"longitudinal_sound_speed_of_a_polycrystal_in_km/s": 1.92, "shear_sound_speed_of_a_polycrystal_in_km/s": 1.17, "Debye_mean_of_the_sound_speeds_in_km/s": 1.17, "highest_sound_speed_in_any_direction_in_km/s": 2.61, "lowest_sound_speed_in_any_direction_in_km/s": 0.83, "acoustic_impedance_of_a_polycrystal_in_MRayl": 3.7, "Debye_temperature_from_the_elastic_constants_in_K": 115, "least_lattice_thermal_conductivity_at_300_K_by_Cahill's_model_in_W/(m_K)": 0.26, "lattice_thermal_conductivity_at_300_K_by_Slack's_formula_in_W/(m_K)": 0.3}, "notes_on_the_results": {"notes": ["Sound, from the elastic constants by VASP's MS2: in a polycrystal 1.92 km/s lengthwise and 1.17 in shear, from a bulk modulus of 3.6 GPa, a shear modulus of 2.6 GPa and a density of 1.92 g/cm³. Its acoustic impedance is 3.7 MRayl.", "The three waves' speeds in km/s are 2.54, 1.67 and 0.95 along a; 1.26, 1.08 and 1.08 along c. Over all directions they range from 0.83 to 2.61.", "Debye temperature: 115 K, from a mean speed of 1.17 km/s, which is over the single crystal's directions and weights the slowest waves most.", "Cahill's model gives 0.26 W/(m K) at 300 K for the conductivity that its lattice would have as a glass, which is roughly the least that it could have.", "Slack's formula gives 0.28 W/(m K) at 300 K, for 6 atoms in the primitive cell and a Grüneisen parameter of 1.32, which is only guessed from Poisson's ratio, 0.21. No scattering of phonons was calculated.", "Its strongest bonds join up in one direction at most, so the forces between its chains, molecules, ions or lone atoms set most of its speeds. Vibrations, which are left out, would soften those forces. Cahill's model counts every atom, and so can be too high for a crystal of stiff molecules. MS2 has no long-range dispersion forces, so any speed that rests on contacts between neutral layers, chains or molecules is unsure."], "on_the_method": {"caveats": ["Its strongest bonds join up in one direction at most, so the forces between its chains, molecules, ions or lone atoms set most of its speeds. Vibrations, which are left out, would soften those forces. Cahill's model counts every atom, and so can be too high for a crystal of stiff molecules. MS2 has no long-range dispersion forces, so any speed that rests on contacts between neutral layers, chains or molecules is unsure."]}}, "run_times": {"this_calculation": ["The learned potential PET-OMat, finite-difference Hessian to precondition DFT's relaxation, 5 runs (6 atoms): 6 to 9 s each on 4 vCPUs (AMD EPYC), summing to 41 s.", "VASP, MS2 relaxation in a fixed cell for the elastic constants, 5 runs (6 atoms, 128 k-points): from 27 s (1 step) to 2.7 min (4 steps) on 16 vCPUs, summing to 8.0 min.", "Together these used 2.2 vCPU-hours."]}}